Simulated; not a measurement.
{"formula": "KSr2NbO5", "space_group": "Immm", "property": "orbital make-up of the electronic states", "method": {"name": "r²SCAN, with Löwdin's projections of the states", "program": "our DFT code", "known_error": "In our tests on 61 crystals, our DFT code and VASP agreed within 0.05 eV on a centre and 1 point on a share nine times in ten, but another choice of orbitals often changes a share by 10 to 60% of itself, and typically moves a centre by 0.1 eV, or by 0.3 for an early metal's d and 0.7 for a metal's p."}, "notes": ["Our DFT code projects the states on free atoms' orbitals, made orthogonal by Löwdin's method, and our own script averages over energy, so counts and shares are approximate.", "A shell's centre is the mean energy of the middle 80% of its filled states, over all its element's atoms, and its marks are the means around their 10% and 90% points. Its count includes its share of the bonds, so a formally empty shell has one too.", "What a shell has below the lowest energy that is counted, as in the 2s bands of N, O and F, is left out, so its count can be short.", "Energies are from the valence-band top, and states are counted down to −12 eV, or −17 for K 3p. A shell may have gaps between its marks, so its centre is a mean and needn't be a level. Weight in a distant band can pull a mark far out, and the centre too.", "The shares of the highest filled and the lowest empty state are means over any states that are degenerate with them. Those within 0.3 eV can differ, since a flatter band nearby can outweigh that state.", "The rest of the states lies in shells that aren't named, such as most elements' outer s, or in no orbital, as between the atoms. Most metals' empty p shells aren't projected on, so their neighbours' counts and shares take in part of that weight.", "The empty d shell of Sr is projected on for the shares, and not for the counts.", "The d shell of Sr is wide enough to take in part of the neighbours' states, so its weight in the filled states can be too high.", "The remaining notes are on the crystal's structure and ground state.", "In a wide-gap oxide of Ti, V, Nb, Ta, Mo or W, the gap in r²SCAN is typically 0 to 15% below the measured edge of absorption, by our tests."], "structure": {"cell": {"a": 4.005, "b": 6.181, "c": 11.518}, "sites": [["K", "2a", 0, 0, 0], ["Sr", "4j", 0.5, 0, 0.2778], ["Nb", "2c", 0.5, 0.5, 0], ["O", "2d", 0.5, 0, 0.5], ["O", "8l", 0, 0.218, 0.3718]], "relaxed_in": "r²SCAN", "starting_structure": "a calculated one from the Alexandria database"}, "values": {"filled_shells": {"K 3p": {"electrons_per_atom": 6.0, "centre_eV": -12.4, "lower_mark_eV": -12.6, "upper_mark_eV": -12.3}, "Nb 4d": {"electrons_per_atom": 2.5, "centre_eV": -3.3, "lower_mark_eV": -4.4, "upper_mark_eV": -2.2}, "O 2p": {"electrons_per_atom": 5.1, "centre_eV": -1.69, "lower_mark_eV": -3.5, "upper_mark_eV": -0.4}}, "shares_within_0.3_eV_of_the_valence_band_top_percent": {"O 2p": 96, "Sr 4d": 2, "the rest": 2}, "shares_within_0.3_eV_of_the_conduction_band_bottom_percent": {"Nb 4d": 69, "O 2p": 20, "Sr 4d": 8, "the rest": 3}, "shares_of_the_highest_filled_state_percent": {"O 2p": 98, "the rest": 1}, "shares_of_the_lowest_empty_state_percent": {"Nb 4d": 78, "O 2p": 13, "Sr 4d": 9}}, "ground_state": {"method": "r²SCAN", "program": "our DFT code", "energy_above_hull_meV_per_atom": 15, "magnetic_order": "none"}, "notes_on_the_results": {"notes": ["The highest energy at which K 3p holds most of the states is −12.23 eV, and the next band begins 6.70 eV above that."]}, "run_times": {"this_property": ["Our DFT code, r²SCAN single point with density of states, 2 runs (9 atoms, 7×7×7 k-mesh, 15×15×15 k-mesh for the density of states): 16 to 42 s each on 16 vCPUs.", "Of these, the runs added for the analysis of the shells (methods run: r²SCAN) used 4.3 vCPU-minutes.", "Of these, the runs added for the analysis of the band edges (methods run: r²SCAN) used 11 vCPU-minutes.", "A calculation may also rest on runs that weren't added for it."]}}